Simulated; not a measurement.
{"formula": "Ba2RhZn2", "space_group": "C2/m", "property": "plasma frequency and Fermi velocity", "method": {"name": "r²SCAN", "program": "The DFT code and BoltzTraP2 26.3.1", "known_error": "In our tests on 28 metals, its plasma frequencies missed the measured ones by 13% in the median and were mostly too high, most of all in the magnets Fe and FeSn, at 1.7 and 2.6 times the measured."}, "notes": ["BoltzTraP2 interpolated the bands from 1566 irreducible k-points. The sums over the Fermi surface are at 300 K, without spin–orbit coupling. The plasma frequency is Drude's, unscreened. All electrons are taken to have one mean free path λ, which isn't calculated. Correlations that make electrons heavier are left out."], "values": {"plasma_frequency_eV": 2.59, "rms_fermi_velocity_1e5_m_per_s": 3.31, "resistivity_times_mean_free_path_1e-16_ohm_m2": 27.4, "lowest_plasma_frequency_eV": 2.37, "highest_plasma_frequency_eV": 2.91, "resistivity_times_mean_free_path_along_best_axis_1e-16_ohm_m2": 22.6, "resistivity_times_mean_free_path_along_worst_axis_1e-16_ohm_m2": 32.2}, "structure": {"cell": {"a": 12.24, "b": 4.309, "c": 12.25, "beta": 113.42}, "sites": [["Ba", "4i", 0.0898, 0, 0.3849], ["Ba", "4i", 0.2977, 0, 0.8718], ["Rh", "4i", 0.4303, 0, 0.187], ["Zn", "4i", 0.0345, 0, 0.9052], ["Zn", "4i", 0.3712, 0, 0.3577]], "relaxed_in": "r²SCAN", "starting_structure": "a calculated one from the Alexandria database"}, "ground_state": {"method": "r²SCAN", "program": "dft", "energy_above_hull_meV_per_atom": 50, "magnetic_order": "none"}, "notes_on_the_results": {"notes": ["The plasma frequency is 2.91 eV at 3° from c, 2.46 at 3° from the normal to the bc plane and 2.37 along b, with a root mean square of 2.59. On their own k-mesh, these sums have 0.69 states per eV and atom at the Fermi level.", "The resistivity times λ is 22.6 × 10⁻¹⁶ Ω m² at 3° from c, 29.4 along b and 32.2 at 3° from the normal to the bc plane, with a harmonic mean of 27.4."]}, "run_times": {"this_property": ["r²SCAN single point with band energies, 7 runs (10 atoms, 180 k-points): from 15 s (bands at 82 k-points) to 60 s (bands at 1,566 k-points) on 16 vCPUs, summing to 3.7 min.", "BoltzTraP2, band interpolation and Boltzmann transport, 4 runs (10 atoms, 6 bands): from 3 s (82 irreducible k-points) to 11 s (1,566 irreducible k-points) on 4 vCPUs (AMD EPYC), summing to 20 s.", "Together these used 60 vCPU-minutes."]}}